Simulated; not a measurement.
{"formula": "MnGeAs2", "space_group": "I-42d", "property": "relaxed structure and ground state", "method": {"name": "BEEF-vdW", "program": "VASP 6.6.1", "in_general": "The crystal is relaxed with density functional theory in VASP, a plane-wave PAW code, using BEEF-vdW, a nonlocal van der Waals functional that was trained on molecules, solids and surfaces, with spin. DFT starts from a learned potential's guess (PET-MAD or PET-OMat) where that lies near the starting structure, and from the starting structure too where the guess goes far. A few collinear magnetic orders are tried wherever a moment survives, and the relaxation keeps the starting symmetry unless such an order lowers it. All this is at 0 K, for perfectly ordered crystals, without zero-point energy, spin–orbit coupling or a Hubbard U. VASP gives the energies, forces and stresses, and our own optimiser moves the atoms and the cell, with the stress corrected for the finite cutoff."}, "structure": {"cell": {"a": 5.886, "c": 11.279}, "sites": [["Mn", "4a", 0, 0, 0], ["Ge", "4b", 0, 0, 0.5], ["As", "8d", 0.2561, 0.25, 0.125]], "relaxed_in": "BEEF-vdW", "starting_structure": "a calculated one from the Alexandria database", "before_relaxation": {"space_group": "I-42d", "cell": {"a": 5.791, "c": 11.388}, "sites": [["Mn", "4a", 0, 0, 0], ["Ge", "4b", 0, 0, 0.5], ["As", "8d", 0.2445, 0.25, 0.125]]}}, "values": {"volume_Å3_per_atom": 24.42, "density_g_per_cm3": 4.72, "formation_energy_eV_per_atom": -0.055, "band_gap_eV": 0.73, "least_direct_gap_eV": 0.86, "magnetic_order": "antiferromagnetic", "net_spin_moment_μB_per_formula_unit": 0.0, "largest_atomic_spin_moment_μB": 3.92}, "notes_on_the_results": {"notes": ["Relaxed MnGeAs₂: space group I-42d, 8 atoms in the primitive cell, 24.42 Å³ per atom, 4.72 g/cm³", "Neighbours: Mn has 4 As at 2.53 Å [MnAs₄ tetrahedron]. Ge has 4 As at 2.49 Å [GeAs₄ tetrahedron]. As has 2 Ge at 2.49 Å and 2 Mn at 2.53 Å.", "Formation energy: −0.055 eV per atom, from α-Mn (space group I-43m, taken as ferrimagnetic, unlike the real metal), Ge (space group Fd-3m) and grey As (space group R-3m).", "Magnetism: antiferromagnetic, with no net moment. Spins are opposed in all of the Mn–Mn pairs at 4.08 Å and in none at 5.89 Å. The spins form alternating (001) layers, 2.8 Å apart. The moments within atomic spheres, whose radii are about 0.4 of each atom's shortest bond and so grow with it, are Mn ±3.92 μB.", "This is the lowest state found from six collinear starts. On the structure relaxed from parallel spins, rougher runs with fewer k-points give the states these energies in meV per Mn, by the share of Mn–Mn pairs that are opposed: this order (all at 4.11 Å and none at 5.91 Å), −147; 3/4 at 4.11 Å and half at 5.91 Å, −123; half at 4.11 Å and none at 5.91 Å, −85; half at 4.11 Å and all at 5.91 Å, −81; parallel, 0. With each relaxed and with the full k-points, this state lies 153 meV per Mn below parallel spins. The list leaves out further states, from −77 up. In the list, the state at 0 is a metal.", "Band gap (BEEF-vdW): 0.73 eV, indirect, from Γ to the zone-boundary point k = (0, 0, 1). The least direct gap is 0.86 eV, at Γ. Here k is in the reciprocal axes of the conventional cell."]}, "run_times": {"this_calculation": ["The learned potential PET-OMat, first guess at the structure, which DFT may not use (8 atoms): 14 s on 4 vCPUs (AMD EPYC).", "VASP, BEEF-vdW single point, 6 runs (8 atoms, spin-polarised): from 90 s (128 k-points, light settings) to 3.6 min (245 k-points) on 16 vCPUs, summing to 14 min.", "VASP, BEEF-vdW single point, 4 runs (16 atoms, 64 k-points, spin-polarised, light settings): 3.8 to 6.8 min each on 32 vCPUs, summing to 21 min.", "The learned potential PET-OMat, finite-difference Hessian to precondition DFT's relaxation, 2 runs (8 atoms): 8 to 9 s each on 4 vCPUs (AMD EPYC).", "VASP, BEEF-vdW relaxation, 2 runs (8 atoms, spin-polarised): 7.4 min (75 k-points, 4 steps) and 8.4 min (5×5×5 k-mesh, 5 steps) on 16 vCPUs (AMD EPYC).", "VASP, BEEF-vdW single point with band energies (8 atoms, 5×5×5 k-mesh, bands at 104 k-points, spin-polarised): 10 min on 16 vCPUs (AMD EPYC).", "Together these used 22 vCPU-hours."]}}